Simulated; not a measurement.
{"formula": "URuGa5", "space_group": "P4/mmm", "property": "electric field gradients and quadrupole couplings", "method": {"name": "r²SCAN", "program": "dft", "known_error": "In our tests on 74 crystals, none a known magnet or with a U, 83 quadrupole couplings lay typically 10% from the measured ones, but small ones can be far off, and in four salts with nearly degenerate d orbitals Fe's Mössbauer splittings were mostly 1.6 to 3 times too large."}, "notes": ["The gradients are for atoms at rest. Vzz is the tensor's principal value of largest size. A coupling is the size of eQVzz/h, for the isotope's tabulated quadrupole moment Q (Stone, IAEA, INDC(NDS)-0833, 2021). A site's number counts its element's sites in the structure's order.", "Spin–orbit coupling is left out, which can move the gradients at and beside U. In our tests it moved some heavy elements' by next to nothing, and Bi's in Bi₂Se₃ by over half.", "The gradients are those of the magnetic state, whose order, uneven filling of the orbitals or slight distortion can give a site a gradient or an asymmetry that the structure's symmetry forbids. Where it makes a site's atoms differ, the largest is given. An NQR line leaves out the hyperfine field of that order, which would split it.", "The remaining notes are on the crystal's structure and ground state.", "A partly filled 5f shell has several states in r²SCAN, and a calculation can end in one that is up to 0.1 eV per atom above the lowest, with another gap and another ranking of the magnetic orders. In our tests, r²SCAN's volumes for metals with moments on uranium ran from 4% too small to 7% too large.", "DFT can miss strong correlation in the 5f bands of uranium, so the real states at the Fermi level may be quite different.", "r²SCAN can give a metal moments that are too large, or that the real one lacks, and can choose the wrong order."], "caution": "Some of these results are doubtful; see the notes after them.", "structure": {"cell": {"a": 4.315, "c": 6.794}, "sites": [["U", "1a", 0, 0, 0], ["Ru", "1b", 0, 0, 0.5], ["Ga", "1c", 0.5, 0.5, 0], ["Ga", "4i", 0, 0.5, 0.3043]], "relaxed_in": "r²SCAN", "starting_structure": "a calculated one from the Materials Project"}, "values": {"sites": {"U": {"Vzz_1e21_V_per_m2": null}, "Ru": {"Vzz_1e21_V_per_m2": -2.92, "asymmetry": 0.0, "isotope": "101Ru", "quadrupole_coupling_size_MHz": 32.4, "highest_NQR_line_MHz": 9.73}, "Ga1": {"Vzz_1e21_V_per_m2": 8.13, "asymmetry": 0.0, "Vzz_axis": "along c", "isotope": "69Ga", "quadrupole_coupling_size_MHz": 33.6, "highest_NQR_line_MHz": 16.8}, "Ga2": {"Vzz_1e21_V_per_m2": 14.8, "asymmetry": 0.51, "Vzz_axis": "at right angles to c", "isotope": "69Ga", "quadrupole_coupling_size_MHz": 61.2, "highest_NQR_line_MHz": 31.9}}}, "ground_state": {"method": "r²SCAN", "program": "dft", "energy_above_hull_meV_per_atom": 0, "magnetic_order": "antiferromagnetic"}, "notes_on_the_results": {"notes": ["In 10²¹ V/m², Vzz comes out as −14.2 (asymmetry 0.00) at U. That isn't given as a value, since the f shell may be partly filled, and this calculation can't be relied on for which of its orbitals are filled.", "By Löwdin's projections, Ga1's p orbital along the axis of Vzz holds 0.57 electrons, and the two across it 0.69 each on average; Ga2's p orbital along the axis of Vzz holds 0.47 electrons, and the two across it 0.73 each on average. These counts move charge from anions to cations, so they compare only between sites with like neighbours, and to about 0.03 electron. In our tests such counts followed large changes of a gradient, but not always those of about 10%.", "At Ru, a coarser mesh of k-points may change the gradient by up to a quarter, or by 0.04 × 10²¹ V/m² where it is small.", "The remaining notes are on the crystal's structure and ground state.", "The ground state's moments on uranium are the spins alone, without the orbital moments that spin–orbit coupling brings. The real moments on uranium, and their order, may be quite different, and in many such metals they vanish."]}, "run_times": {"this_property": ["r²SCAN single point with electric field gradients, 2 runs (14 atoms, spin-polarised): 50 s (320 k-points) and 96 s (768 k-points) on 16 vCPUs (AMD EPYC).", "r²SCAN single point (14 atoms, 320 k-points, spin-polarised): 46 s on 16 vCPUs (AMD EPYC).", "Together these used 51 vCPU-minutes."]}}